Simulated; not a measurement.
{"formula": "C15H17N3O2", "space_group": "P-1", "property": "orbital make-up of the electronic states", "method": {"name": "r²SCAN+rVV10, with Löwdin's projections of the states", "program": "our DFT code", "known_error": "In our tests on 61 crystals, our DFT code and VASP agreed within 0.05 eV on a centre and 1 point on a share nine times in ten, but another choice of orbitals often changes a share by 10 to 60% of itself, and typically moves a centre by 0.1 eV, or by 0.3 for an early metal's d and 0.7 for a metal's p."}, "notes": ["Our DFT code projects the states on free atoms' orbitals, made orthogonal by Löwdin's method, and our own script averages over energy, so counts and shares are approximate.", "A shell's centre is the mean energy of the middle 80% of its filled states, over all its element's atoms, and its marks are the means around their 10% and 90% points. Its count includes its share of the bonds, so a formally empty shell has one too.", "Energies are from the valence-band top, and states are counted down to −12 eV. A shell may have gaps between its marks, so its centre is a mean and needn't be a level. Weight in a distant band can pull a mark far out, and the centre too.", "The shares of the highest filled and the lowest empty state are means over any states that are degenerate with them. Those within 0.3 eV can differ, since a flatter band nearby can outweigh that state.", "The rest of the states lies in shells that aren't named, such as most elements' outer s, or in no orbital, as between the atoms.", "The remaining notes are on the crystal's structure and ground state.", "In a crystal of molecules, the gap in r²SCAN+rVV10 was typically 35 to 45% narrower than by G₀W₀ in our tests."], "caution": "Some of these results are doubtful; see the notes after them.", "values": {"filled_shells": {"C 2p": {"electrons_per_atom": 2.7, "centre_eV": -4.93, "lower_mark_eV": -9.1, "upper_mark_eV": -1.5}, "H 1s": {"electrons_per_atom": 0.7, "centre_eV": -5.19, "lower_mark_eV": -9.2, "upper_mark_eV": -2.7}, "O 2p": {"electrons_per_atom": 4.7, "centre_eV": -3.51, "lower_mark_eV": -6.6, "upper_mark_eV": -1.0}, "N 2p": {"electrons_per_atom": 3.2, "centre_eV": -5.86, "lower_mark_eV": -10.9, "upper_mark_eV": -0.6}}, "shares_within_0.3_eV_of_the_valence_band_top_percent": {"N 2p": 53, "O 2p": 25, "C 2p": 15, "H 1s": 4, "the rest": 3}, "shares_within_0.3_eV_of_the_conduction_band_bottom_percent": {"C 2p": 87, "H 1s": 2, "O 2p": 2, "N 2p": 1, "the rest": 8}, "shares_of_the_highest_filled_state_percent": {"N 2p": 53, "O 2p": 24, "C 2p": 16, "H 1s": 3, "the rest": 4}, "shares_of_the_lowest_empty_state_percent": {"C 2p": 87, "O 2p": 2, "H 1s": 2, "N 2p": 1, "the rest": 8}}, "structure": {"cell": {"a": 7.469, "b": 8.213, "c": 12.298, "alpha": 70.45, "beta": 84.79, "gamma": 64.29}, "sites": [["C", "2i", 0.0177, 0.4731, 0.1705], ["C", "2i", 0.0144, 0.9867, 0.2481], ["C", "2i", 0.0494, 0.9386, 0.8683], ["C", "2i", 0.1221, 0.9965, 0.6668], ["C", "2i", 0.1623, 0.5849, 0.599], ["C", "2i", 0.1813, 0.3792, 0.808], ["C", "2i", 0.206, 0.5145, 0.512], ["C", "2i", 0.2522, 0.8456, 0.9001], ["C", "2i", 0.2835, 0.4804, 0.7122], ["C", "2i", 0.3222, 0.9077, 0.3599], ["C", "2i", 0.3139, 0.2663, 0.9196], ["C", "2i", 0.3245, 0.905, 0.6994], ["C", "2i", 0.3457, 0.7226, 0.2497], ["C", "2i", 0.3899, 0.8295, 0.8155], ["C", "2i", 0.374, 0.3275, 0.5158], ["H", "2i", 0.0059, 0.6301, 0.8573], ["H", "2i", 0.0592, 0.0463, 0.0668], ["H", "2i", 0.0338, 0.7188, 0.5921], ["H", "2i", 0.0897, 0.5441, 0.1027], ["H", "2i", 0.072, 0.0527, 0.5765], ["H", "2i", 0.1203, 0.3946, 0.2473], ["H", "2i", 0.114, 0.5912, 0.4316], ["H", "2i", 0.1541, 0.2806, 0.7771], ["H", "2i", 0.2354, 0.2042, 0.9879], ["H", "2i", 0.3006, 0.7845, 0.9911], ["H", "2i", 0.3112, 0.5797, 0.7418], ["H", "2i", 0.3176, 0.2334, 0.5009], ["H", "2i", 0.3527, 0.3602, 0.9481], ["H", "2i", 0.4309, 0.8943, 0.6331], ["H", "2i", 0.4516, 0.1488, 0.9103], ["H", "2i", 0.4746, 0.3488, 0.4474], ["H", "2i", 0.4518, 0.2439, 0.16], ["O", "2i", 0.2564, 0.023, 0.4118], ["O", "2i", 0.3019, 0.6605, 0.1843], ["N", "2i", 0.2218, 0.8858, 0.2799], ["N", "2i", 0.4784, 0.3504, 0.6894], ["N", "2i", 0.4852, 0.2305, 0.6287]], "relaxed_in": "r²SCAN+rVV10", "starting_structure": "a measured one from the Crystallography Open Database"}, "ground_state": {"method": "r²SCAN+rVV10", "program": "our DFT code", "energy_above_hull_meV_per_atom": 189, "magnetic_order": "none"}, "notes_on_the_results": {"notes": ["What a shell has below the lowest energy that is counted, as in the 2s bands of N, O and F, is left out, so its count can be short. That limit may run through a band here, so the marks and centres of N 2p may depend on it.", "The remaining notes are on the crystal's structure and ground state.", "Its volume ends 6% smaller than in the measured structure from which it began. The calculation leaves out thermal and zero-point expansion."]}, "run_times": {"this_property": ["Our DFT code, r²SCAN+rVV10 single point with density of states (74 atoms, 48 k-points, 360-point k-mesh for the density of states): 2.3 min on 16 vCPUs (AMD EPYC)."]}}